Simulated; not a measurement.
{"formula": "Ag2(NO3)Br", "space_group": "Pnma", "property": "point defect", "of": {"defect": "F on O's site", "site": ["O", "4c", 0.2882, 0.25, 0.7102]}, "method": {"name": "HSE06 supercell at one k-point, with the atoms held where r²SCAN left them after a search in PBEsol, and corrected for its size", "program": "VASP 6.6.1, with our DFT code for the band gap and the permittivities, and pydefect 0.10.1 for the correction", "known_error": "Twenty donors' levels were 0.13 eV from measured ones on average, but the eight deeper than 0.1 eV were 0.3 off and the worst 1.2; it binds localised holes less deeply than our study in r²SCAN, by up to 2 eV in the widest gaps."}, "notes": ["Charges from +3 to −1 were calculated, in a supercell of 112 atoms whose images lie 12.2 Å apart. There, at one mean-value k-point, away from Γ, VASP relaxed 20 defect structures with PBEsol, and then, with r²SCAN, the best at each charge that the defect held. A relaxation stops, often at its first step in the second functional, once it is predicted to gain under 4 meV more in the first or 8 meV in the second, and that gain is counted. One that runs out of steps may have up to 50 meV left. The size correction (after Kumagai and Oba) uses a static permittivity taken as 9.4 to 9.7 by axis. In our DFT code's perturbation theory with r²SCAN a polar vibration is imaginary, at 61i cm⁻¹, so the crystal has no static permittivity of its own, and that vibration is taken as real and very soft. Of two sites it is on the one that is lowest at a charge of +1, by 0.02 eV in PBEsol. Its other charges were started only there, and on another site its levels may differ.", "Only the nearest neighbours are listed, so longer bonds may be left out.", "The remaining notes are on the crystal's structure and ground state.", "r²SCAN puts Cu's and Ag's filled d levels too high, so such a compound's gap is typically 0.8 to 1.5 eV too narrow, and can close."], "caution": "Some of these results are doubtful; see the notes after them.", "values": {"host_band_gap_eV": 3.12, "stable_charges": [1, -1], "further_charges_may_be_stable": true, "transition_levels": [{"charges": "+1/-1", "above_valence_band_eV": 0.72, "below_conduction_band_eV": 2.4}]}, "structure": {"cell": {"a": 6.734, "b": 5.08, "c": 13.001}, "sites": [["Ag", "4c", 0.1399, 0.25, 0.2486], ["Ag", "4c", 0.2599, 0.25, 0.9733], ["N", "4c", 0.1456, 0.25, 0.6489], ["Br", "4c", 0.3885, 0.25, 0.4105], ["O", "4c", 0.2882, 0.25, 0.7102], ["O", "8d", 0.0719, 0.0363, 0.6178]], "relaxed_in": "r²SCAN", "starting_structure": "a measured one from the Crystallography Open Database"}, "ground_state": {"method": "r²SCAN", "program": "our DFT code", "energy_above_hull_meV_per_atom": 0, "magnetic_order": "none"}, "notes_on_the_results": {"notes": ["By its imaginary polar vibration the perfect crystal would distort at 0 K, and these numbers are for the undistorted form.", "VASP then ran HSE06 on four of the defect's structures and on the perfect cell, with the atoms held. Those are the states that were stable in r²SCAN or might become so, and the hybrid hasn't tested any other charge. The valence-band top is the perfect cell's highest level, moved by r²SCAN's step from its k-point to the true top, and the gap of 3.1 eV is HSE06's by our DFT code.", "As the Fermi level rises through the gap, the defect's charge goes from +1 to −1. (+1/−1) lies 0.72 eV above the valence-band top and 2.40 eV below the conduction-band bottom. It takes more than one electron at once, but there the charge 0 lies 0.00 eV higher, so near that a negative U isn't shown.", "Counting from the valence-band top, the study from r²SCAN's energies, in the same gap, has (+1/0) unsettled at 0.24 eV; (0/−1) at 1.05 eV. That study's energy at a charge of 0 isn't plain r²SCAN's, whose self-interaction tends to spread a carrier. The trapped hole's energy is taken from its orbital, as calculated in the same structure without that carrier.", "At a charge of +1, it has 1 N at 1.52 Å, where O had 1 N at 1.25 Å. At a charge of −1, it has 3 Ag at 2.28 to 2.31 Å, where O had 1 N at 1.25 Å (of which 1 N is now 3.16 Å away), and lies 1.2 Å off the site, and one N atom has moved 1.2 Å away from the defect's site.", "At a charge of 0, HSE06 leaves a force of 1.3 eV/Å, net of any in the perfect cell, on an atom of a localised state that misses being stable by 0.00 eV, so that state might gain up to some tenths of an eV by relaxing. With self-interaction taken out, the study in r²SCAN traps a hole 1.05 eV from the valence-band top, at a charge of 0. Methods can differ by half an eV or more on such a carrier, even on one structure.", "HSE06 often makes so wide a gap too narrow, by a few tenths of an eV or, in the widest, by over 2 eV, so levels may lie further from one edge or both than is given, and one just inside the true gap may be missed."]}, "run_times": {"this_property": ["Our DFT code, r²SCAN single point (28 atoms, 24 k-points): 21 s on 4 vCPUs (AMD EPYC).", "Our DFT code, r²SCAN single point (28 atoms, 80 k-points): 11 s on 16 vCPUs (AMD EPYC).", "Our DFT code, HSE06 single point with band energies (28 atoms, 30 k-points, bands at 3 k-points): 4.2 min on 16 vCPUs (AMD EPYC).", "Our DFT code, r²SCAN single point with band energies (28 atoms, 64 k-points, bands at 4 k-points): 11 s on 16 vCPUs (AMD EPYC).", "Our DFT code, r²SCAN DFPT Γ-point phonons, permittivity and Born charges with their ground state (28 atoms, 32 k-points, further k-points of its own for the field's response): 2.0 min on 16 vCPUs (AMD EPYC).", "pydefect, finite-size charge corrections, 35 runs: 2 to 9 s each on 4 vCPUs, summing to 2.6 min.", "Its runs, timed or not, include those on the perfect crystal, and the semilocal search for the defect's structures."]}}